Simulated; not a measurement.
{"formula": "RbLu(CO3)2", "space_group": "C2/c", "property": "relaxed structure and formation energy", "method": {"name": "r²SCAN", "program": "dft", "known_error": "On oxides and halides in our tests, it missed measured formation enthalpies by 0.07 eV per atom and volumes by 1% on average. Its competing phases and elements may have used any of our builds. Put on one zero, their energies agreed within 0.13 meV per atom in nine of ten, but about one magnetic run in fifty ended in another state."}, "notes": ["A learned potential took the relaxation's first steps, and DFT finished it. No distortion of lower symmetry was looked for, except any that an order of spins or orbitals brings, so the crystal may be unstable against one.", "The hull is built from a list of measured and predicted phases of these elements, in the same method. Most of those were relaxed by a learned potential and then loosely by DFT, which in a few left the potential's cell as it was.", "A label such as O1 counts that element's sites, in the structure's order.", "The formation energy is relative to bcc Rb, hcp Lu (ferromagnetic in r²SCAN, unlike the real metal; the moments lower that metal by about 25 meV per Lu atom), graphite and O₂ molecules.", "Our list of phases has no other structure of this formula, so none was compared.", "The gap in r²SCAN is typically 20 to 30% too narrow, by our tests."], "values": {"formation_energy_eV_per_atom": -2.283, "energy_above_hull_meV_per_atom": 0, "cohesive_energy_eV_per_atom": 6.02, "band_gap_eV": 5.2, "gap_is_direct": true, "least_direct_gap_eV": 5.2, "density_g_per_cm3": 4.83, "volume_Å3_per_atom": 13.08, "magnetic_order": "none", "dimensions_of_bonding": 3, "is_polar": false, "nearest_neighbours_Å": {"C–O": 1.26, "Lu–O": 2.25, "Rb–O": 2.85}, "neighbours": {"Rb": "12 O (6 at 2.85 to 2.90 and 6 at 3.25 to 3.42 Å) and 4 C (2 at 3.16 and 2 at 3.19 Å) [2 more C at 3.51 Å]", "Lu": "8 O at 2.25 to 2.49 Å", "C": "3 O (1 at 1.26, 1 at 1.28 and 1 at 1.31 Å) and 2 Rb at 3.16 and 3.19 Å", "O1": "1 C at 1.31 Å, 2 Lu at 2.29 and 2.49 Å and 1 Rb at 2.90 Å", "O2": "1 C at 1.26 Å, 1 Lu at 2.25 Å and 3 Rb (1 at 3.25, 1 at 3.37 and 1 at 3.42 Å)", "O3": "1 C at 1.28 Å, 1 Lu at 2.30 Å and 2 Rb at 2.85 and 2.88 Å"}, "shortest_distances_of_other_pairs_Å": {"Lu–Lu": 3.92}, "lowest_mixture_of_other_formulas": [{"formula": "Lu2(CO3)3", "space_group": "I2_13", "share_of_atoms": 0.7, "formation_energy_eV_per_atom": -2.376, "structure_is_by_analogy": true}, {"formula": "Rb2CO3", "space_group": "P2_1/c", "share_of_atoms": 0.3, "formation_energy_eV_per_atom": -1.885, "structure_is_from": "the Materials Project"}], "energy_above_that_mixture_meV_per_atom": -55}, "structure": {"cell": {"a": 8.698, "b": 9.191, "c": 7.01, "beta": 111.01}, "sites": [["Rb", "4e", 0, 0.1051, 0.25], ["Lu", "4e", 0, 0.5954, 0.25], ["C", "8f", 0.2235, 0.3747, 0.2429], ["O", "8f", 0.0794, 0.3774, 0.0961], ["O", "8f", 0.1711, 0.2232, 0.7439], ["O", "8f", 0.2503, 0.0231, 0.6244]], "relaxed_in": "r²SCAN", "before_relaxation": {"source": "a guess, made by putting other elements into another crystal's structure, and relaxing or resizing it with learned potentials", "space_group": "C2/c", "cell": {"a": 8.573, "b": 9.258, "c": 7.063, "beta": 111.13}, "sites": [["Rb", "4e", 0, 0.1052, 0.25], ["Lu", "4e", 0, 0.5918, 0.25], ["C", "8f", 0.222, 0.3723, 0.2398], ["O", "8f", 0.076, 0.3787, 0.0931], ["O", "8f", 0.1742, 0.2271, 0.7483], ["O", "8f", 0.2493, 0.0272, 0.6263]]}}, "notes_on_the_results": {"notes": ["Through its 8 O, Lu shares edges with 2 Lu and 2 C, and corners with 4 C. Through its 3 O, C shares an edge with 1 Lu, and corners with 2 Lu. That count leaves out Rb.", "The relaxed crystal is itself among the listed phases, one built by analogy with a form of RbSmC₂O₆.", "No moments survive from a start with parallel spins.", "The band gap is direct, at the zone-boundary point k = (0, 1, 0). The valence bands are as high at a point near k = (0.57, 0, 0.3), to within 0.01 eV. Here k is in the reciprocal axes of the conventional cell."]}, "run_times": {"relaxation_and_ground_state": ["The learned potential PET-MAD, first guess at the structure, which DFT may not use (20 atoms): 11 s on 4 vCPUs (Intel Xeon).", "r²SCAN single point (20 atoms, 45 k-points, spin-polarised): 18 s on 4 vCPUs (AMD EPYC).", "r²SCAN single point (20 atoms, 144 k-points): 11 s on 16 vCPUs (AMD EPYC).", "r²SCAN relaxation (20 atoms, 45 k-points, 6 steps): 10 s on 16 vCPUs (AMD EPYC).", "r²SCAN single point with band energies, 3 runs (20 atoms, 45 k-points): from 6 s (bands at 36 k-points) to 14 s (bands at 106 k-points) on 16 vCPUs (AMD EPYC), summing to 28 s.", "Together these used 15 vCPU-minutes."]}}